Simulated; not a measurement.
{"formula": "CaCu10In", "space_group": "Pmmm", "property": "Bader charges", "method": {"name": "r²SCAN, with Bader's analysis of the density", "program": "our DFT code", "known_error": "In our tests on over 100 crystals, our DFT code's and VASP's mean charges of an element differed by 0.01 e in the median, and by about 0.3 e at most, in perchlorates, where our DFT code's match a calculation with all the electrons."}, "notes": ["Sites are numbered by element in the order of the structure's list, and are given only where an element's atoms differ by 0.05 e or more.", "A Bader charge is not an oxidation state: in a salt it's usually smaller, and in an alloy it also counts how the atoms share the space.", "Our own script averages the atoms' charges, and gives any maximum of the density on a bond between two like atoms of a non-metal or metalloid to those atoms.", "Electrons between the atoms, as in an electride, count as an atom's unless the density has a maximum there."], "values": {"mean_charges_e": {"Ca": 1.4, "Cu": -0.19, "In": 0.53}, "charges_of_unlike_sites_e": {"Cu1": -0.11, "Cu2": -0.25, "Cu3": -0.17, "Cu4": -0.24, "Cu5": -0.19}, "mean_basin_volumes_Å3": {"Ca": 13.0, "Cu": 13.9, "In": 19.1}}, "structure": {"cell": {"a": 4.055, "b": 4.923, "c": 8.576}, "sites": [["Ca", "1a", 0, 0, 0], ["Cu", "1d", 0.5, 0, 0.5], ["Cu", "1f", 0.5, 0.5, 0], ["Cu", "2q", 0, 0, 0.3432], ["Cu", "2r", 0, 0.5, 0.1802], ["Cu", "4v", 0.5, 0.2497, 0.2522], ["In", "1g", 0, 0.5, 0.5]], "relaxed_in": "r²SCAN", "starting_structure": "a calculated one from the Alexandria database"}, "ground_state": {"method": "r²SCAN", "program": "our DFT code", "energy_above_hull_meV_per_atom": 70, "magnetic_order": "none"}, "run_times": {"this_property": ["Our DFT code, r²SCAN single point with Bader charges (12 atoms, 504 k-points): 1.9 min on 4 vCPUs (Intel Xeon)."]}}